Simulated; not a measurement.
{"material": "amorphous Hf₆₂Sr₂₃Lu₁₅ oxide", "family": "amorphous high-κ oxides", "design": {"base": "Hf", "second": "Lu", "second_percent": 15, "third": "Sr", "third_percent": 23, "fourth": null, "fourth_percent": 0, "nitrogen": 0}, "nominal_atomic_percent": {"Hf": 23.01, "Lu": 5.57, "O": 62.89, "Sr": 8.53}, "method": "One cell of this glass, which learned potentials quenched from the melt and DFT then relaxed. One cell's values scatter about the glass's. Springs kept the hot anions from pairing. So fast a quench leaves more disorder than a real glass has, and the composition may really crystallise or unmix. VASP then calculated the cells in r²SCAN+rVV10 at one k-point, without spin. A cell counts as relaxed if no force is over 0.15 eV/Å. A learned potential proposes how the ions follow a strain or a field, and directions in which it slides are pinned. That can leave one cell's modulus a fifth too high. The moduli are Voigt's averages, an upper bound. Neighbours are counted within 1.32 times the cation's usual distance to its three nearest anions, and their means are over the cations. The mean bond length averages each kind of bond's median. The formation energy is from the elements' crystals and molecules, whose runs had their own cutoff and k-meshes, with no correction. The electrons' responses are plain r²SCAN's. The spectrum is of independent electrons on a finer mesh, with the empty bands raised by HSE06's shift. Tauc's line is fitted where α is 30,000 to 200,000 per cm, and no gap is given where it ends well below the cells' lowest transitions. The index is at 633 nm, from ε∞ in a finite field, with that spectrum's dispersion.", "check_against_measurements": {"summary": "Against measurements on dense films and bulk glasses of oxides and oxynitrides, this method's mean error, and its root-mean-square error in a change, were: density 1% low and 5% (45 cases); Young's modulus 18% low and 21% (29 cases); index 1% high and 3% (34 cases); dielectric constant κ 3% low and 37% (76 cases); Tauc gap 13% low and 23% (31 cases, and 1 with no value). Over amorphous materials of all sorts, they were 1% high and 2% for 50 bond lengths, and 1% high and 13% for 53 coordination numbers. No formation energy or thermal conductivity was compared.", "properties": {"density": {"bar": "met", "least_change_taken_as_resolved": "12%"}, "Young's modulus": {"bar": "missed, with an error in a change of 21% (23% among films), against a bar of 11% and 64% for predicting no change", "least_change_taken_as_resolved": "26%"}, "refractive index": {"bar": "missed, with an error in a change of 4.1% among films, against a bar of 3.5% and 19% for predicting no change", "least_change_taken_as_resolved": "7%"}, "dielectric constant κ": {"bar": "missed, with an error in a change of 37% (45% among films), against a bar of 15% and 90% for predicting no change", "least_change_taken_as_resolved": "57%"}, "Tauc gap": {"bar": "missed, with an error in a change of 23%, against a bar of 9% and 39% for predicting no change", "least_change_taken_as_resolved": "26%"}, "mean bond length": {"bar": "missed, with an error in a change of 2.7% among films, against a bar of 2% and 22% for predicting no change", "least_change_taken_as_resolved": "4%"}, "mean coordination number": {"bar": "missed, with an error in a change of 13% (15% among films), against a bar of 10% and 69% for predicting no change", "least_change_taken_as_resolved": "17%"}}}, "atoms_in_the_cell": {"Hf": 23, "Lu": 6, "O": 63, "Sr": 8}, "density_g_per_cm3": 8.08, "youngs_modulus_gpa": 113.015, "mean_coordination": 6.108, "mean_bond_length_angstrom": 2.211, "formation_energy_ev_per_atom": -3.665, "bulk_modulus_gpa": 76.548, "shear_modulus_gpa": 45.064, "failures": [], "structure_from_the_learned_potential": {"cubic_cell_side_angstrom": 11.278, "positions_angstrom": {"Hf": [[7.392, 1.889, 7.317], [0.335, 8.088, 3.434], [0.576, 6.572, 9.315], [10.696, 8.987, 0.217], [10.691, 0.533, 2.74], [8.153, 1.922, 4.022], [10.053, 3.28, 1.206], [5.563, 2.92, 2.651], [8.74, 5.904, 10.041], [2.42, 8.743, 5.808], [6.832, 5.816, 7.438], [2.8, 11.25, 3.336], [5.316, 11.25, 1.488], [3.235, 5.919, 6.955], [3.114, 8.768, 0.074], [5.25, 11.12, 5.462], [10.145, 7.369, 6.345], [5.664, 7.843, 5.119], [9.786, 3.812, 7.197], [1.256, 5.814, 1.376], [1.471, 1.106, 6.486], [7.052, 8.984, 10.883], [2.289, 2.413, 1.042]], "Lu": [[1.178, 9.777, 8.702], [4.331, 3.038, 6.232], [9.887, 0.035, 6.127], [4.594, 9.157, 8.353], [4.218, 0.999, 9.222], [7.635, 9.088, 7.257]], "O": [[5.614, 0.735, 10.96], [5.069, 11.133, 7.465], [3.156, 10.246, 9.598], [6.741, 9.642, 5.255], [8.788, 4.232, 11.25], [4.316, 9.357, 5.764], [1.767, 5.444, 8.16], [6.419, 1.583, 5.433], [7.48, 3.565, 3.132], [9.47, 9.24, 6.202], [0.036, 0.311, 7.779], [3.309, 0.975, 5.106], [9.792, 7.603, 4.044], [6.446, 9.617, 1.396], [8.872, 9.743, 11.098], [3.948, 1.589, 2.135], [10.599, 9.814, 2.24], [7.702, 4.122, 6.762], [10.084, 5.328, 5.832], [0.417, 0.617, 4.76], [10.03, 2.551, 3.256], [7.422, 6.912, 5.673], [5.715, 2.371, 8.276], [1.454, 8.184, 10.3], [1.197, 5.315, 10.761], [3.066, 2.28, 10.548], [4.73, 10.709, 3.513], [3.692, 7.048, 5.297], [8.808, 2.553, 8.617], [4.927, 4.936, 7.227], [0.682, 7.745, 5.507], [0.245, 2.867, 6.779], [2.308, 4.124, 2.033], [2.808, 7.936, 7.673], [1.376, 6.37, 3.417], [9.074, 0.102, 3.987], [0.177, 10.45, 10.473], [10.304, 5.065, 8.776], [11.217, 7.982, 7.97], [7.61, 7.142, 11.268], [6.671, 9.535, 9.056], [2.88, 1.995, 7.641], [4.853, 3.678, 4.259], [1.368, 0.953, 2.21], [5.385, 4.063, 1.112], [8.167, 0.03, 7.492], [10.802, 4.906, 2.08], [8.498, 7.047, 8.043], [4.873, 8.313, 10.58], [9.006, 2.119, 5.871], [3.103, 7.034, 1.149], [5.694, 7.606, 7.286], [6.919, 5.302, 9.377], [0.422, 2.76, 0.241], [2.012, 10.412, 6.777], [10.221, 7.223, 10.511], [9.678, 1.215, 1.129], [0.418, 7.692, 1.449], [1.903, 9.502, 3.871], [3.393, 10.301, 1.351], [2.721, 4.442, 5.72], [6.661, 1.146, 2.597], [5.924, 7.019, 3.335]], "Sr": [[5.47, 6.391, 0.838], [3.694, 5.61, 3.469], [8.32, 5.656, 3.88], [8.161, 9.329, 3.186], [0.567, 4.196, 4.415], [9.619, 0.555, 9.893], [1.316, 3.318, 9.19], [6.627, 3.129, 10.48]]}}, "structure_relaxed_by_dft": {"cubic_cell_side_angstrom": 11.215, "positions_angstrom": {"Hf": [[7.356, 1.856, 7.298], [0.354, 8.024, 3.422], [0.586, 6.539, 9.227], [10.662, 8.934, 0.213], [10.627, 0.53, 2.674], [8.109, 1.873, 3.992], [9.881, 3.29, 1.261], [5.545, 2.887, 2.628], [8.689, 5.901, 9.96], [2.408, 8.675, 5.78], [6.768, 5.78, 7.391], [2.673, 0.023, 3.392], [5.217, 11.145, 1.555], [3.159, 5.847, 6.855], [3.079, 8.714, 0.085], [5.217, 11.065, 5.416], [10.076, 7.3, 6.283], [5.639, 7.81, 5.076], [9.719, 3.783, 7.135], [1.219, 5.759, 1.353], [1.526, 1.148, 6.455], [6.998, 8.981, 10.845], [2.235, 2.398, 1.047]], "Lu": [[1.168, 9.745, 8.652], [4.383, 2.998, 6.213], [9.894, 0.047, 6.106], [4.573, 9.119, 8.291], [4.194, 0.996, 9.205], [7.616, 9.053, 7.215]], "O": [[5.564, 0.744, 10.976], [5.094, 11.119, 7.423], [3.144, 10.214, 9.548], [6.713, 9.603, 5.198], [8.691, 4.248, 11.175], [4.307, 9.305, 5.831], [1.667, 5.356, 8.013], [6.392, 1.593, 5.424], [7.575, 3.448, 2.856], [9.445, 9.192, 6.102], [0.079, 0.359, 7.763], [3.344, 1.052, 5.119], [9.745, 7.518, 4.029], [6.393, 9.555, 1.441], [8.839, 9.693, 11.028], [3.879, 1.594, 2.205], [10.531, 9.735, 2.232], [7.629, 4.069, 6.725], [9.997, 5.272, 5.771], [0.596, 0.62, 4.638], [10.033, 2.506, 3.274], [7.379, 6.843, 5.614], [5.687, 2.392, 8.248], [1.42, 8.157, 10.248], [1.273, 5.292, 10.655], [3.021, 2.281, 10.501], [4.577, 10.569, 3.54], [3.682, 7.013, 5.237], [8.756, 2.553, 8.591], [4.863, 4.933, 7.219], [0.707, 7.605, 5.494], [0.247, 2.84, 6.7], [2.234, 4.08, 2.082], [2.763, 7.854, 7.656], [1.4, 6.319, 3.384], [9.063, 0.092, 3.986], [0.204, 10.443, 10.459], [10.241, 5.039, 8.713], [11.129, 7.979, 7.926], [7.59, 7.148, 11.205], [6.639, 9.523, 9.011], [2.889, 2.016, 7.64], [5.026, 3.747, 4.252], [1.337, 0.871, 2.085], [5.266, 4.041, 1.116], [8.197, 0.017, 7.478], [10.661, 4.932, 2.075], [8.462, 7.005, 7.98], [4.848, 8.287, 10.517], [8.964, 2.098, 5.846], [3.087, 6.967, 1.127], [5.703, 7.583, 7.234], [6.837, 5.316, 9.338], [0.347, 2.791, 0.304], [2.003, 10.368, 6.712], [10.19, 7.161, 10.464], [9.522, 1.214, 1.139], [0.443, 7.647, 1.443], [1.877, 9.421, 3.877], [3.323, 10.236, 1.358], [2.746, 4.359, 5.602], [6.564, 1.053, 2.715], [5.931, 6.997, 3.283]], "Sr": [[5.455, 6.356, 0.775], [3.705, 5.577, 3.391], [8.25, 5.602, 3.785], [8.14, 9.24, 3.181], [0.574, 4.159, 4.37], [9.567, 0.572, 9.869], [1.247, 3.285, 9.157], [6.573, 3.146, 10.426]]}}, "run_times": ["melt and quench on the learned potential PET-MAD-S 1.6 (with VASP's single points, to correct its pressure), 6 runs (97 to 102 atoms): 6,424 to 10,362 s each on 4 vCPUs (AMD EPYC).", "r²SCAN+rVV10 relaxation in VASP, 6 runs (97 to 102 atoms): 1,576 to 8,681 s each on 16 vCPUs (AMD EPYC).", "r²SCAN response to a field in VASP, 4 runs (97 to 102 atoms): 1,661 to 5,207 s each on 16 vCPUs (AMD EPYC, Intel Xeon).", "r²SCAN+rVV10 force constants in VASP, 4 runs (97 to 102 atoms): 1,204 to 2,211 s each on 16 vCPUs (AMD EPYC).", "r²SCAN+rVV10 elastic constants in VASP, 6 runs (97 to 102 atoms): 1,762 to 3,094 s each on 16 vCPUs (AMD EPYC).", "HSE06 levels in VASP, 4 runs (97 to 102 atoms): 475 to 569 s each on 16 vCPUs (AMD EPYC).", "r²SCAN optical spectrum in VASP, 4 runs (97 to 102 atoms): 787 to 1,160 s each on 16 vCPUs (AMD EPYC)."]}